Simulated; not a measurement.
{"formula": "MgCdSn2P4", "space_group": "I-4", "property": "surface energy and band edges", "of": {"face": "(0 0 1)", "terminations": ["CdSn, with 2 P at 1.45 Å beneath it as cut", "2 P, with MgSn at 1.42 Å beneath it as cut"]}, "method": {"name": "r²SCAN+rVV10 on a slab", "program": "dft"}, "notes": ["The cut breaks 5.7 Cd–P (2.57 Å) and 5.7 Sn–P (2.51 Å) bonds per nm², for the two new faces together.", "The slab's two sides differ, so its energy and stress are their means, and any pair of numbers is in the order of the terminations.", "The slab is bare and stoichiometric. A learned potential (PET-OMat) chose its cut.", "The values leave out spin–orbit coupling.", "The remaining notes are on the crystal's structure and ground state.", "The gap in r²SCAN+rVV10 is typically 20 to 30% too narrow, by our tests."], "caution": "Some of these results are doubtful; see the notes after them.", "values": {"mean_surface_energy_J_per_m2": null, "ionisation_energy_eV": null, "electron_affinity_eV": null}, "structure": {"cell": {"a": 5.898, "c": 11.496}, "sites": [["Mg", "2a", 0, 0, 0], ["Cd", "2c", 0, 0.5, 0.25], ["Sn", "2b", 0, 0, 0.5], ["Sn", "2d", 0, 0.5, 0.75], ["P", "8g", 0.2447, 0.2529, 0.6236]], "relaxed_in": "r²SCAN+rVV10", "starting_structure": "a calculated one from the Open Quantum Materials Database", "slab": {"atoms": 32, "thickness_A": 23.0, "surface_cell": {"a": 5.9, "b": 5.9, "gamma": 90.0}}}, "ground_state": {"method": "r²SCAN+rVV10", "program": "dft", "energy_above_hull_meV_per_atom": 0, "magnetic_order": "none"}, "notes_on_the_results": {"notes": ["As cut, the slab has an electric field inside, from a polar cut or from charge that passes between its sides, and it wasn't relaxed. Another termination of this face needn't have one. Such a field tilts a slab's levels, and makes its energy depend on its thickness. So its figures are unreliable, and none is given as a value."], "on_the_method": {"known_error": "None applies, since it gives no value."}}, "run_times": {"this_property": ["The learned potential PET-OMat, first guess at the structure, which DFT may not use (8 atoms): 7 s on 4 vCPUs (Intel Xeon).", "The learned potential PET-OMat, screening and relaxations of candidate slabs, 4 runs (at most 128 atoms): from 22 s (1 face) to 3.5 min (14 faces) on 16 vCPUs, summing to 5.9 min.", "r²SCAN+rVV10 single point, 31 runs: from 9 s (16 atoms, 40 k-points) to 3.7 min (64 atoms, 50 k-points, cell with vacuum) on 16 vCPUs, summing to 34 min.", "r²SCAN+rVV10 single point, 10 runs: from 7 s (8 atoms, 54 k-points) to 37 s (16 atoms, 90 k-points) on 4 vCPUs, summing to 3.9 min.", "r²SCAN+rVV10 single point (48 atoms, 15 k-points, cell with vacuum): 4 s on one H100 GPU.", "r²SCAN+rVV10 relaxation in a fixed cell (24 atoms, 9 k-points, cell with vacuum, 6 steps): 61 s on 4 vCPUs (AMD EPYC).", "r²SCAN+rVV10 relaxation in a fixed cell, 9 runs (cell with vacuum): from 43 s (48 atoms, 4 k-points, 5 steps) to 3.6 min (64 atoms, 21 k-points, 7 steps) on 16 vCPUs (AMD EPYC), summing to 14 min.", "r²SCAN+rVV10 relaxation in a fixed cell (48 atoms, 6 k-points, cell with vacuum, 6 steps): 6 s on one H100 GPU.", "r²SCAN+rVV10 single point with band energies, 4 runs (cell with vacuum): from 37 s (40 atoms, 9 k-points, bands at 20 k-points) to 2.9 min (64 atoms, 15 k-points, bands at 22 k-points) on 16 vCPUs (AMD EPYC), summing to 7.1 min.", "r²SCAN+rVV10 single point with band energies, 2 runs (8 atoms, bands at 1 k-point): 10 s (75 k-points) and 10 s (32 k-points) on 4 vCPUs.", "HSE06 single point with band energies (8 atoms, 75 k-points, bands at 3 k-points): 29 s on 16 vCPUs (AMD EPYC).", "HSE06 single point, 4 runs (cell with vacuum): from 2.4 min (24 atoms, 4 k-points) to 33 min (48 atoms, 4 k-points) on 16 vCPUs (AMD EPYC), summing to 92 min.", "HSE06 single point, unfinished (48 atoms, 8 k-points, cell with vacuum): 5.0 h on 16 vCPUs (AMD EPYC).", "Together these used 121 vCPU-hours and 10 s of an H100.", "These runs were for 7 cuts of its faces together."]}}